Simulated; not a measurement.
{"step": "SiF3I* → SiF3* + I*", "face": "CoSi(100)", "about": "Part of a network of reactions for the thermal atomic layer deposition of CoSi on itself. The slab was cut from the crystal at rev-vdW-DF2's lattice (a = 4.419 Å), and is 7.5 Å thick, with its lowest 50% of atoms held and Co and Si outermost. In rev-vdW-DF2 it had the lowest surface energy, by only 1 to 3%, of 29 endings of 6 low-index faces that aren't polar, each in its smallest cell, at chemical potentials midway between those of the film's equilibria with its two neighbouring solids. In rev-vdW-DF2's tests of this slab with Cl, CO and an adatom, a finer k-mesh than the energies' moved an energy of adsorption by up to 0.008 eV (0.5%), a wider cell (where the site was the same) by 0.005 eV (0.3%), and more held layers by 0.01 eV (0.7%), where the percentages are of those energies' mean size. The clean slab has no moment in rev-vdW-DF2, but r²SCAN+rVV10 has a magnetic state that is 20 meV an atom lower, which isn't used.", "method": "Plane-wave PAW DFT in our DFT code. rev-vdW-DF2 made the structures and vibrations, from starts that learned potentials proposed, and r²SCAN+rVV10, optB88-vdW and RPBE are single points on those structures. optB88-vdW is close kin to rev-vdW-DF2, so their agreement shows little, and RPBE has no dispersion, so it binds large fragments too weakly. A star marks what is adsorbed. Each fragment is alone in its cell on a clean face, where a film that grows is crowded and rough. Energies are electronic, with no zero-point energy unless they say so. The slab is Co48Si48, with its lowest 48 atoms held, in a cell of 1.17 nm² by 25 Å, with a dipole correction. Its k-mesh is 2×2 shifted for structures and 3×3 for energies, which are extrapolated from a Gaussian smearing of 0.2 eV. Each energy had a search for lower electronic states. rev-vdW-DF2's also tested for a magnet, and the other methods have spin only where it found one. Wavenumbers are with the slab held still, so by the reduced mass the stretch of a bond to one of its atoms is too low, by up to about half where that atom is much the lighter. Reactants and products are each at their lowest found, and apart, from runs that aren't among those timed here. For a metal complex that any cycle doses, a whole silane, H2, O2, O3 and N2O, that is only among the forms in which it lands from the gas. Free molecules and solids were relaxed in rev-vdW-DF2 too, in cells and meshes of their own, and each method has one cutoff for them and the slab. Atoms count as bonded within 1.22 times the sum of their covalent radii plus 0.1 Å, and hollows of different stacking aren't told apart.", "search": "The learned potential PET-MAD began 18 scans and 40 guesses with the bonds half made, and refined the lowest, which it also tried at 24 other places. Another learned potential climbed from 32 copies of the lowest tops. DFT tried 3 of the lowest paths, and a lower one may exist. Moves between sites and conformers are taken to be faster than the step. One calculator jumped between all these structures, which is the likely cause of any warning on its trajectory's energy.", "known_errors": ["Against 15 barriers of small molecules on Ru, Rh, Ir and NiAl, derived from measurements (three are those of functionals that match molecular beams, one of them RPBE), the mean absolute error was 0.41 eV (46% of the mean size) in rev-vdW-DF2, 0.50 (55%) in r²SCAN+rVV10, 0.35 (39%) in optB88-vdW and 0.16 (18%) in RPBE. On average rev-vdW-DF2 put the 7 from the gas 0.56 eV (77%) too low, the 5 splittings on the surface 0.29 eV (31%) too low and the 3 recombinations 0.28 eV (22%) too high. In rev-vdW-DF2, 29 differences between them of over 0.2 eV (0.87 on average) were 58% off, and 86% had the right sign. So rev-vdW-DF2 missed our pass mark (0.2 eV and 25%, with differences under 50% off and 85% right in sign). RPBE met it. Trends between faces are barely tested. No measured case had a halogen, a precursor or a large ligand, or was on Mo or a silicide.", "A random 162 steps were searched again on PET-MAD alone, about three times as hard and from another seed. In rev-vdW-DF2 its top was over 0.1 eV lower (about 14% of a typical barrier) in 24, and that much higher in 11. Only 10 of the lower ones were converged saddles that lead to the products, and those were at most 0.5 eV lower.", "As a test of the program alone, VASP made r²SCAN+rVV10 single points on the same structures for 1099 steps of smaller fragments without spin. Its barriers differed from our DFT code's by a mean 0.004 eV (0.6% of their mean size), and by at most 0.03."], "outcome": "The top is a saddle that was converged on DFT's forces, with a negative curvature along its mode. DFT relaxations from its two sides gave the structures before and after it. Those could stop at 0.05 eV/Å, so either may be a shelf and no true minimum.", "top_above_the_reactants_eV": {"rev-vdW-DF2": 0.22, "r²SCAN+rVV10": 0.23, "optB88-vdW": 0.22, "RPBE": 0.34, "range": "0.12 eV, 48% of their mean size (0.01 eV without RPBE)"}, "top_above_the_free_molecule_eV": {"rev-vdW-DF2": -0.52, "r²SCAN+rVV10": -0.61, "optB88-vdW": -0.56, "RPBE": 0.3, "range": "0.91 eV, 183% of their mean size (0.09 eV without RPBE)", "signs": "differ, but only by RPBE's"}, "reaction_energy_eV": {"rev-vdW-DF2": -1.3, "r²SCAN+rVV10": -1.36, "optB88-vdW": -1.31, "RPBE": -1.18, "range": "0.18 eV, 14% of their mean size (0.06 eV without RPBE)", "signs": "agree"}, "rates": {"about": "By transition-state theory, at kT/h over the highest in free energy of the top and the two sides, with no tunnelling, diffusion or count of equivalent paths. Where two fragments meet, a constant is per site, and is to be multiplied by both coverages. The adsorbate's atoms vibrate harmonically on a rigid slab, with imaginary modes and those under 50 cm⁻¹ raised to that, which understates the entropy of what is loosely bound.", "°C": [200, 300, 400], "forward": {"rev-vdW-DF2_zero_point_change_to_the_top_eV": -0.02, "rev-vdW-DF2_prefactor_over_the_top_at_300_°C_per_s": "1.9e+12", "log10_rate_constant_per_s": {"rev-vdW-DF2": [10.1, 10.5, 10.8], "r²SCAN+rVV10": [10.0, 10.4, 10.7], "optB88-vdW": [10.1, 10.5, 10.8], "RPBE": [8.9, 9.5, 9.9], "range": [1.2, 1.0, 0.9], "range_without_RPBE": [0.1, 0.1, 0.1]}}, "backward": {"rev-vdW-DF2_zero_point_change_to_the_top_eV": -0.01, "rev-vdW-DF2_prefactor_over_the_top_at_300_°C_per_s": "2.2e+12", "log10_rate_constant_per_s": {"rev-vdW-DF2": [-3.8, -1.0, 1.0], "r²SCAN+rVV10": [-4.5, -1.6, 0.5], "optB88-vdW": [-4.0, -1.1, 0.9], "RPBE": [-3.8, -1.0, 1.0], "range": [0.7, 0.6, 0.5], "range_without_RPBE": [0.7, 0.6, 0.5]}}, "from_the_gas": {"about": "Of an ideal gas that is trapped at every collision, and then either leaves or takes this step, on 15 sites a nm².", "collisions_per_site_and_s_at_10_Pa": [5500.0, 5000.0, 4600.0], "log10_chance_per_collision": {"rev-vdW-DF2": [0.0, -0.2, -0.4], "r²SCAN+rVV10": [0.0, 0.0, -0.1], "optB88-vdW": [0.0, -0.1, -0.2], "RPBE": [-7.6, -6.8, -6.3], "range": [7.6, 6.8, 6.2], "range_without_RPBE": [0.0, 0.2, 0.3]}}}, "in_rev-vdW-DF2": {"apart": {"SiF3I*": "I to 1 Co", "SiF3*": "Si to 1 Co", "I*": "I to 1 Co and 1 Si"}, "along_the_path": {"before": {"eV_against_the_top_on_the_structures_mesh": -0.2, "parting_Si2–I5_Å": 2.46, "bonded": "I to 1 Co"}, "top": {"eV_against_the_top_on_the_structures_mesh": 0.0, "parting_Si2–I5_Å": 2.57, "bonded": "I to 1 Co"}, "after": {"eV_against_the_top_on_the_structures_mesh": -0.79, "parting_Si2–I5_Å": 4.15, "bonded": "Si to 1 Si; I to 1 Co and 1 Si"}}, "at_the_top": {"bonds_to_the_slab_Å": {"I5–Co(s)": [2.55]}, "own_bonds_Å": {"F1–Si2": 1.6, "Si2–F3": 1.59, "Si2–F4": 1.61, "Si2–I5": 2.57}, "bader_charge_e": -0.1, "bader_charges_e": {"F1": -0.84, "Si2": 2.69, "F3": -0.86, "F4": -0.87, "I5": -0.23}, "work_function_eV": {"clean": 4.79, "with_it": 4.99}, "d_band_centre_of_the_bonded_atoms_when_clean_eV": -1.05, "largest_move_of_a_slab_atom_Å": 0.11, "wavenumbers_cm-1": "79i 26 34 49 63 92 125 140 175 241 324 400 752 860 902", "structure_Å": "F1 0.00 0.00 4.53; Si2 -0.23 -0.12 2.95; F3 -1.60 -0.92 2.83; F4 -0.40 1.43 2.53; I5 1.95 -1.43 2.55; Co(s) 2.06 -1.74 0.03"}}, "notes": ["SiF3I* is taken as it lands from the gas, with no full bond from its Si to the slab. A form with one may be much lower, and may be the one in which it lands on another face."], "run_times": ["a search for a fragment's poses with the learned potential PET-MAD (101 atoms): 777 s on 16 vCPUs (AMD EPYC).", "a search for a step's saddles with the learned potential PET-MAD (101 atoms): 1,572 s on 16 vCPUs (Intel Xeon).", "rev-vdW-DF2 search for a saddle and its ends in our DFT code, with the learned potential PET-MAD choosing the steps (101 atoms): 1,393 s on 16 vCPUs (AMD EPYC).", "rev-vdW-DF2 relaxation of a slab in our DFT code (96 atoms): 26 s on 16 vCPUs (AMD EPYC).", "rev-vdW-DF2 single point on a slab in our DFT code, with a search for lower electronic states, 3 runs (96 to 101 atoms): 18 to 805 s each on 16 vCPUs (AMD EPYC, Intel Xeon).", "r²SCAN+rVV10 single point on a slab in our DFT code, with a search for lower electronic states, 2 runs (96 to 101 atoms): 173 to 394 s each on 16 vCPUs (AMD EPYC, Intel Xeon).", "optB88-vdW single point on a slab in our DFT code, with a search for lower electronic states, 2 runs (96 to 101 atoms): 42 to 69 s each on 16 vCPUs (AMD EPYC, Intel Xeon).", "RPBE single point on a slab in our DFT code, with a search for lower electronic states, 2 runs (96 to 101 atoms): 36 to 45 s each on 16 vCPUs (AMD EPYC).", "searches for saddles and their ends with a learned potential, and not DFT (101 atoms): 27 s on one shared H100.", "rev-vdW-DF2 force constants of an adsorbate by finite differences in our DFT code (101 atoms): 499 s on 16 vCPUs (AMD EPYC)."]}